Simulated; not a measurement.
{"formula": "(C2H5N4)(NO3)", "space_group": "Cc", "property": "electric field gradients and quadrupole couplings", "method": {"name": "r²SCAN+rVV10", "program": "dft", "known_error": "In our tests on 74 crystals, 83 quadrupole couplings of various elements lay typically 10% from the measured ones, and within 25% four times in five, though small ones can be far off."}, "notes": ["The gradients are for atoms at rest. Vzz is the tensor's principal value of largest size. A coupling is the size of eQVzz/h, for the isotope's tabulated quadrupole moment Q (Stone, IAEA, INDC(NDS)-0833, 2021). A site's number counts its element's sites in the structure's order.", "Our tests had no ²H, and no ¹⁴N in a molecule. Where water or a CH₃, NH₃ or NH₄ group turns, a measured coupling is an average, and can be far smaller.", "The remaining notes are on the crystal's structure and ground state.", "In a crystal of molecules, the gap in r²SCAN+rVV10 was typically 35 to 45% narrower than by G₀W₀ in our tests."], "caution": "Some of these results are doubtful; see the notes after them.", "structure": {"cell": {"a": 9.526, "b": 5.01, "c": 11.626, "beta": 97.23}, "sites": [["C", "4a", 0, 0.1442, 0], ["C", "4a", 0.1917, 0.1788, 0.9176], ["H", "4a", 0.05, 0.4863, 0.1042], ["H", "4a", 0.109, 0.2516, 0.315], ["H", "4a", 0.2683, 0.1394, 0.8591], ["H", "4a", 0.3981, 0.419, 0.5218], ["H", "4a", 0.4518, 0.3916, 0.7864], ["O", "4a", 0.3012, 0.3041, 0.2653], ["O", "4a", 0.3134, 0.0664, 0.6692], ["O", "4a", 0.4904, 0.212, 0.1876], ["N", "4a", 0.023, 0.185, 0.3512], ["N", "4a", 0.0708, 0.0338, 0.9196], ["N", "4a", 0.0776, 0.3461, 0.0437], ["N", "4a", 0.1982, 0.3705, 0.9943], ["N", "4a", 0.3667, 0.1476, 0.2069]], "relaxed_in": "r²SCAN+rVV10", "starting_structure": "a measured one from the Crystallography Open Database"}, "values": {"sites": {"C1": {"Vzz_1e21_V_per_m2": -2.65, "asymmetry": 0.32}, "C2": {"Vzz_1e21_V_per_m2": -2.76, "asymmetry": 0.21}, "H1": {"Vzz_1e21_V_per_m2": 2.08, "asymmetry": 0.21, "isotope": "2H", "quadrupole_coupling_size_MHz": 0.144, "highest_NQR_line_MHz": 0.116}, "H2": {"Vzz_1e21_V_per_m2": 3.13, "asymmetry": 0.21, "isotope": "2H", "quadrupole_coupling_size_MHz": 0.216, "highest_NQR_line_MHz": 0.173}, "H3": {"Vzz_1e21_V_per_m2": 2.85, "asymmetry": 0.1, "isotope": "2H", "quadrupole_coupling_size_MHz": 0.197, "highest_NQR_line_MHz": 0.152}, "H4": {"Vzz_1e21_V_per_m2": 2.59, "asymmetry": 0.08, "isotope": "2H", "quadrupole_coupling_size_MHz": 0.179, "highest_NQR_line_MHz": 0.138}, "H5": {"Vzz_1e21_V_per_m2": 3.18, "asymmetry": 0.18, "isotope": "2H", "quadrupole_coupling_size_MHz": 0.22, "highest_NQR_line_MHz": 0.175}, "O1": {"Vzz_1e21_V_per_m2": 21.4, "asymmetry": 0.82, "isotope": "17O", "quadrupole_coupling_size_MHz": 13.3, "highest_NQR_line_MHz": 3.62}, "O2": {"Vzz_1e21_V_per_m2": 21.1, "asymmetry": 0.95, "isotope": "17O", "quadrupole_coupling_size_MHz": 13.1, "highest_NQR_line_MHz": 3.48}, "O3": {"Vzz_1e21_V_per_m2": 21.7, "asymmetry": 0.68, "isotope": "17O", "quadrupole_coupling_size_MHz": 13.4, "highest_NQR_line_MHz": 3.75}, "N1": {"Vzz_1e21_V_per_m2": 12.2, "asymmetry": 0.95, "Vzz_axis": "towards a neighbouring N", "isotope": "14N", "quadrupole_coupling_size_MHz": 6.05, "highest_NQR_line_MHz": 5.98}, "N2": {"Vzz_1e21_V_per_m2": -5.57, "asymmetry": 0.66, "Vzz_axis": "at 88° to its shortest bond (to C)", "isotope": "14N", "quadrupole_coupling_size_MHz": 2.75, "highest_NQR_line_MHz": 2.52}, "N3": {"Vzz_1e21_V_per_m2": 5.65, "asymmetry": 0.44, "Vzz_axis": "at 75° to the line to its nearest atom, an H", "isotope": "14N", "quadrupole_coupling_size_MHz": 2.79, "highest_NQR_line_MHz": 2.4}, "N4": {"Vzz_1e21_V_per_m2": -8.87, "asymmetry": 0.75, "Vzz_axis": "at 36° to its shortest bond (to C)", "isotope": "14N", "quadrupole_coupling_size_MHz": 4.38, "highest_NQR_line_MHz": 4.11}, "N5": {"Vzz_1e21_V_per_m2": 0.31, "asymmetry": 0.45, "Vzz_axis": "at 76° to its shortest bond (to O)", "isotope": "14N", "quadrupole_coupling_size_MHz": 0.154, "highest_NQR_line_MHz": 0.133}}}, "ground_state": {"method": "r²SCAN+rVV10", "program": "dft", "energy_above_hull_meV_per_atom": 498, "magnetic_order": "none"}, "notes_on_the_results": {"notes": ["By Löwdin's projections, N1's p orbital along the axis of Vzz holds 0.98 electrons, and the two across it 1.56 each on average; N3's p orbital along the axis of Vzz holds 1.07 electrons, and the two across it 1.38 each on average; N4's p orbital along the axis of Vzz holds 1.53 electrons, and the two across it 1.11 each on average. These counts move charge from anions to cations, so they compare only between sites with like neighbours, and to about 0.03 electron. In our tests such counts followed large changes of a gradient, but not always those of about 10%.", "Where the asymmetry is near 1, Vzz's sign and axis say little.", "The remaining notes are on the crystal's structure and ground state.", "Its volume ends 8% smaller than in the measured structure from which it began. The calculation leaves out thermal and zero-point expansion."]}, "run_times": {"this_property": ["r²SCAN+rVV10 single point with electric field gradients (30 atoms, 160 k-points): 17 s on 16 vCPUs (AMD EPYC).", "r²SCAN+rVV10 single point (30 atoms, 160 k-points): 24 s on 16 vCPUs (AMD EPYC).", "Together these used 11 vCPU-minutes."]}}